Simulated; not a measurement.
{"formula": "KB3O5", "space_group": "P2_1/c", "property": "relaxed structure and ground state", "method": {"name": "MS2", "program": "VASP 6.6.1", "in_general": "The crystal is relaxed with density functional theory in VASP, a plane-wave PAW code, using MS2, a meta-GGA functional, with spin. DFT starts from a learned potential's guess (PET-MAD or PET-OMat) where that lies near the starting structure, and from the starting structure too where the guess goes far. A few collinear magnetic orders are tried wherever a moment survives, and the relaxation keeps the starting symmetry unless such an order lowers it. All this is at 0 K, for perfectly ordered crystals, without zero-point energy, spin–orbit coupling, a Hubbard U or long-range dispersion forces. VASP gives the energies, forces and stresses, and our own optimiser moves the atoms and the cell, with the stress corrected for the finite cutoff. In our tests, runs on one structure settled in states up to 0.17 eV per atom apart, and volumes were up to 8% too small."}, "structure": {"cell": {"a": 9.337, "b": 6.642, "c": 21.126, "beta": 94.13}, "sites": [["K", "4e", 0.0701, 0.0375, 0.2603], ["K", "4e", 0.2341, 0.6967, 0.5378], ["K", "4e", 0.4045, 0.685, 0.384], ["B", "4e", 0.0173, 0.2031, 0.1112], ["B", "4e", 0.104, 0.1422, 0.9001], ["B", "4e", 0.147, 0.0041, 0.4202], ["B", "4e", 0.2011, 0.0756, 0.6664], ["B", "4e", 0.2564, 0.2388, 0.5701], ["B", "4e", 0.3288, 0.2497, 0.9625], ["B", "4e", 0.3545, 0.6965, 0.2161], ["B", "4e", 0.4177, 0.0082, 0.2798], ["B", "4e", 0.4844, 0.2114, 0.3714], ["O", "4e", 0.0149, 0.0047, 0.8704], ["O", "4e", 0.0621, 0.156, 0.3917], ["O", "4e", 0.0812, 0.1937, 0.6684], ["O", "4e", 0.1135, 0.6939, 0.9133], ["O", "4e", 0.1197, 0.1931, 0.0614], ["O", "4e", 0.2211, 0.9236, 0.7084], ["O", "4e", 0.228, 0.0958, 0.9341], ["O", "4e", 0.2686, 0.046, 0.4568], ["O", "4e", 0.2996, 0.1179, 0.6217], ["O", "4e", 0.3236, 0.8625, 0.2586], ["O", "4e", 0.3595, 0.2101, 0.0304], ["O", "4e", 0.3833, 0.092, 0.3375], ["O", "4e", 0.3946, 0.7273, 0.6547], ["O", "4e", 0.4635, 0.2285, 0.9315], ["O", "4e", 0.4658, 0.5681, 0.249]], "relaxed_in": "MS2", "starting_structure": "one from the Crystallography Open Database (Filatov et al., 2004), in which we moved two misplaced O atoms to complete its borate groups", "before_relaxation": {"space_group": "P2_1/c", "cell": {"a": 9.319, "b": 6.648, "c": 21.094, "beta": 94.38}, "sites": [["K", "4e", 0.0681, 0.0364, 0.2601], ["K", "4e", 0.2305, 0.6987, 0.5378], ["K", "4e", 0.4034, 0.6857, 0.3836], ["B", "4e", 0.0176, 0.2026, 0.112], ["B", "4e", 0.106, 0.1423, 0.9003], ["B", "4e", 0.1471, 0.0038, 0.4208], ["B", "4e", 0.2006, 0.0729, 0.6672], ["B", "4e", 0.255, 0.2394, 0.5708], ["B", "4e", 0.3315, 0.2496, 0.9634], ["B", "4e", 0.3526, 0.7031, 0.2159], ["B", "4e", 0.4161, 0.0157, 0.279], ["B", "4e", 0.4854, 0.2147, 0.3722], ["O", "4e", 0.0178, 0.0047, 0.8698], ["O", "4e", 0.0616, 0.157, 0.3927], ["O", "4e", 0.0824, 0.194, 0.6693], ["O", "4e", 0.1127, 0.6931, 0.9129], ["O", "4e", 0.1206, 0.1919, 0.0627], ["O", "4e", 0.2214, 0.916, 0.7075], ["O", "4e", 0.2298, 0.0962, 0.9343], ["O", "4e", 0.2695, 0.0461, 0.4576], ["O", "4e", 0.2992, 0.1155, 0.6224], ["O", "4e", 0.3292, 0.8743, 0.2507], ["O", "4e", 0.36, 0.2093, 0.0316], ["O", "4e", 0.3835, 0.098, 0.3376], ["O", "4e", 0.3934, 0.7232, 0.6542], ["O", "4e", 0.4656, 0.2299, 0.9328], ["O", "4e", 0.4668, 0.5771, 0.2489]]}}, "values": {"volume_Å3_per_atom": 12.1, "density_g_per_cm3": 2.31, "formation_energy_eV_per_atom": -2.464, "band_gap_eV": 5.64, "least_direct_gap_eV": 5.64, "magnetic_order": "none"}, "notes_on_the_results": {"notes": ["Relaxed KB₃O₅: space group P2_1/c, 108 atoms in the primitive cell, 12.10 Å³ per atom, 2.31 g/cm³", "Neighbours: K1 has 7 O (6 at 2.63 to 2.89 and 1 at 3.26 Å) [2 more O at 3.58 Å]. K2 has 10 O (7 at 2.80 to 2.95 and 3 at 3.35 to 3.38 Å) [1 more O at 3.78 Å]. K3 has 10 O at 2.75 to 3.45 Å [1 more O at 3.84 Å]. B1, B6 and B7 have 4 O at 1.46 to 1.49 Å. B2, B3, B4, B5, B8 and B9 have 3 O at 1.34 to 1.40 Å. O1, O2, O12 and O13 have 2 B at 1.36 to 1.47 Å (119 to 130° apart) and 2 K (1 at 2.80 to 2.89 and 1 at 3.26 to 3.45 Å). O3, O4, O7, O10, O11 and O14 have 2 B at 1.35 to 1.49 Å (117 to 132° apart) and 2 K at 2.63 to 2.96 Å. O5, O6 and O15 have 2 B at 1.34 to 1.48 Å (122 to 123° apart) and 1 K at 2.86 to 3.05 Å. O8 and O9 have 2 B at 1.36 to 1.47 Å (119 to 122° apart) and 2 K at 2.91 to 3.35 Å. The shortest K–B distance is 3.08 Å and K–K 3.58 Å.", "DFT ends in this structure both from the starting structure and from a learned potential's guess.", "Formation energy: −2.464 eV per atom, from bcc K (space group Im-3m), α-rhombohedral B (space group R-3m) and O₂ molecules.", "Magnetism: no moments survive from a start with parallel spins.", "Band gap (MS2): 5.64 eV, direct, at Γ."]}, "run_times": {"this_calculation": ["The learned potential PET-MAD, first guess at the structure, which DFT may not use (108 atoms): 45 s on 4 vCPUs (AMD EPYC).", "VASP, MS2 single point, 3 runs (108 atoms): from 37 min (6 k-points, spin-polarised, light settings) to 39 min (18 k-points) on 16 vCPUs, summing to 1.9 h.", "The learned potential PET-OMat, finite-difference Hessian to precondition DFT's relaxation, 2 runs (108 atoms): 83 s to 1.8 min each on 4 vCPUs (AMD EPYC).", "VASP, MS2 relaxation, 2 runs (108 atoms): 58 min (6 k-points, 4 steps) and 83 min (4 k-points, 7 steps) on 16 vCPUs (AMD EPYC).", "VASP, MS2 single point with band energies (108 atoms, 8 k-points, bands at 59 k-points): 5.2 h on 16 vCPUs (AMD EPYC).", "Together these used 151 vCPU-hours."]}}